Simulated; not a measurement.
{"material": "amorphous Si₈₈B₁₂ oxynitride with 51% N", "family": "silicate glasses and oxynitrides", "design": {"base": "Si", "second": "B", "second_percent": 12, "third": null, "third_percent": 0, "fourth": null, "fourth_percent": 0, "nitrogen": 51}, "nominal_atomic_percent": {"B": 4.71, "N": 30.97, "O": 29.75, "Si": 34.57}, "method": "One cell of this glass, which learned potentials quenched from the melt and DFT then relaxed. One cell's values scatter about the glass's. Springs kept the hot anions from pairing. So fast a quench leaves more disorder than a real glass has, and the composition may really crystallise or unmix. VASP then calculated the cells in r²SCAN+rVV10 at one k-point, without spin. A cell counts as relaxed if no force is over 0.15 eV/Å. A learned potential proposes how the ions follow a strain or a field, and directions in which it slides are pinned. That can leave one cell's modulus a fifth too high. The moduli are Voigt's averages, an upper bound. Neighbours are counted within 1.32 times the cation's usual distance to its three nearest anions, and their means are over the cations. The mean bond length averages each kind of bond's median. The formation energy is from the elements' crystals and molecules, whose runs had their own cutoff and k-meshes, with no correction. The electrons' responses are plain r²SCAN's. The spectrum is of independent electrons on a finer mesh, with the empty bands raised by HSE06's shift. Tauc's line is fitted where α is 30,000 to 200,000 per cm, and no gap is given where it ends well below the cells' lowest transitions. The index is at 633 nm, from ε∞ in a finite field, with that spectrum's dispersion.", "check_against_measurements": {"summary": "Against measurements on dense films and bulk glasses of oxides and oxynitrides, this method's mean error, and its root-mean-square error in a change, were: density 1% low and 5% (45 cases); Young's modulus 18% low and 21% (29 cases); index 1% high and 3% (34 cases); dielectric constant κ 3% low and 37% (76 cases); Tauc gap 13% low and 23% (31 cases, and 1 with no value). Over amorphous materials of all sorts, they were 1% high and 2% for 50 bond lengths, and 1% high and 13% for 53 coordination numbers. No formation energy or thermal conductivity was compared.", "properties": {"density": {"bar": "met", "least_change_taken_as_resolved": "12%"}, "Young's modulus": {"bar": "missed, with an error in a change of 21% (23% among films), against a bar of 11% and 64% for predicting no change", "least_change_taken_as_resolved": "26%"}, "refractive index": {"bar": "missed, with an error in a change of 4.1% among films, against a bar of 3.5% and 19% for predicting no change", "least_change_taken_as_resolved": "7%"}, "dielectric constant κ": {"bar": "missed, with an error in a change of 37% (45% among films), against a bar of 15% and 90% for predicting no change", "least_change_taken_as_resolved": "57%"}, "Tauc gap": {"bar": "missed, with an error in a change of 23%, against a bar of 9% and 39% for predicting no change", "least_change_taken_as_resolved": "26%"}, "mean bond length": {"bar": "missed, with an error in a change of 2.7% among films, against a bar of 2% and 22% for predicting no change", "least_change_taken_as_resolved": "4%"}, "mean coordination number": {"bar": "missed, with an error in a change of 13% (15% among films), against a bar of 10% and 69% for predicting no change", "least_change_taken_as_resolved": "17%"}}}, "caution": "Some of these results are doubtful; see the notes after them.", "atoms_in_the_cell": {"B": 4, "N": 30, "O": 29, "Si": 34}, "density_g_per_cm3": 2.717, "youngs_modulus_gpa": 164.245, "mean_coordination": 3.947, "mean_bond_length_angstrom": 1.671, "formation_energy_ev_per_atom": -1.882, "bulk_modulus_gpa": 106.676, "shear_modulus_gpa": 66.047, "failures": [], "structure_from_the_learned_potential": {"cubic_cell_side_angstrom": 10.49, "positions_angstrom": {"B": [[6.083, 0.593, 5.501], [2.342, 3.47, 7.609], [8.07, 1.47, 4.163], [6.569, 3.976, 6.735]], "N": [[1.133, 8.494, 3.307], [9.498, 1.888, 4.271], [4.893, 2.325, 2.423], [5.727, 0.076, 6.796], [3.634, 9.621, 9.826], [0.608, 8.423, 6.309], [1.929, 6.532, 10.36], [3.101, 10.013, 6.857], [3.64, 4.24, 4.056], [9.784, 6.892, 4.216], [7.607, 1.946, 2.875], [5.048, 0.215, 4.521], [1.631, 2.524, 0.615], [1.355, 8.938, 0.661], [0.901, 3.339, 7.32], [1.78, 1.129, 8.695], [1.641, 5.816, 2.655], [0.647, 0.574, 2.529], [7.4, 1.122, 5.345], [5.546, 8.026, 6.124], [7.54, 6.857, 8.049], [10.05, 7.803, 9.09], [9.784, 2.119, 9.521], [7.418, 1.636, 8.152], [7.226, 6.088, 5.066], [3.33, 8.501, 5.011], [1.198, 5.971, 7.76], [9.819, 7.01, 1.388], [9.964, 3.032, 1.688], [2.676, 3.84, 8.999]], "O": [[5.548, 0.278, 1.488], [1.322, 4.936, 5.178], [9.474, 9.745, 4.408], [3.823, 4.824, 1.482], [8.394, 8.217, 6.049], [1.534, 3.025, 3.355], [1.324, 0.228, 5.071], [8.231, 4.061, 9.121], [1.966, 8.509, 8.624], [7.837, 3.487, 6.461], [7.099, 2.281, 0.298], [3.666, 7.539, 1.173], [5.628, 3.724, 5.782], [3.25, 3.357, 6.634], [3.167, 10.384, 2.397], [4.118, 1.675, 10.122], [7.281, 6.949, 2.408], [7.886, 8.242, 0.021], [3.943, 5.868, 6.076], [0.248, 4.648, 10.017], [6.206, 4.685, 7.865], [8.829, 4.453, 3.669], [6.095, 4.659, 2.865], [4.959, 6.777, 3.748], [7.372, 5.806, 0.035], [9.733, 1.357, 6.944], [9.528, 5.246, 6.257], [7.987, 9.518, 8.212], [6.092, 10.391, 9.585]], "Si": [[6.752, 0.088, 8.139], [7.081, 7.311, 6.355], [0.554, 4.85, 6.598], [4.613, 3.992, 2.701], [4.128, 4.311, 5.675], [2.829, 6.126, 1.436], [1.98, 4.533, 3.77], [2.763, 8.254, 10.425], [6.409, 1.847, 1.705], [0.012, 0.478, 4.128], [0.065, 3.167, 0.134], [1.578, 5.2, 9.261], [4.783, 0.206, 10.412], [0.754, 7.653, 7.822], [0.278, 1.903, 8.083], [1.99, 9.318, 5.654], [0.952, 2.172, 2.116], [1.608, 9.657, 2.245], [2.635, 2.275, 9.794], [4.485, 0.653, 2.975], [8.345, 8.128, 8.937], [9.754, 8.336, 5.173], [8.079, 2.487, 9.451], [4.542, 9.533, 5.975], [8.207, 1.908, 6.656], [7.313, 5.388, 8.91], [8.858, 5.603, 4.811], [8.087, 6.95, 1.009], [0.361, 7.074, 2.902], [0.315, 7.65, 0.163], [9.0, 2.984, 3.021], [4.345, 7.199, 5.208], [2.632, 10.101, 8.441], [6.419, 6.129, 3.517]]}}, "structure_relaxed_by_dft": {"cubic_cell_side_angstrom": 10.478, "positions_angstrom": {"B": [[6.069, 0.594, 5.495], [2.351, 3.455, 7.594], [8.047, 1.469, 4.157], [6.575, 3.965, 6.718]], "N": [[1.122, 8.494, 3.324], [9.476, 1.893, 4.263], [4.872, 2.315, 2.397], [5.717, 0.071, 6.788], [3.627, 9.61, 9.818], [0.604, 8.425, 6.306], [1.93, 6.531, 10.35], [3.102, 9.989, 6.853], [3.636, 4.23, 4.042], [9.767, 6.89, 4.215], [7.59, 1.946, 2.864], [5.03, 0.216, 4.515], [1.629, 2.522, 0.614], [1.347, 8.925, 0.672], [0.908, 3.338, 7.305], [1.79, 1.142, 8.68], [1.649, 5.823, 2.649], [0.644, 0.583, 2.539], [7.39, 1.108, 5.335], [5.542, 8.012, 6.11], [7.519, 6.85, 8.05], [10.036, 7.799, 9.076], [9.777, 2.113, 9.501], [7.407, 1.636, 8.132], [7.212, 6.07, 5.069], [3.324, 8.485, 5.003], [1.203, 5.972, 7.752], [9.807, 6.996, 1.39], [9.947, 3.036, 1.679], [2.673, 3.835, 8.987]], "O": [[5.553, 0.263, 1.496], [1.32, 4.951, 5.168], [9.462, 9.748, 4.415], [3.821, 4.809, 1.46], [8.393, 8.194, 6.053], [1.509, 3.036, 3.357], [1.324, 0.243, 5.082], [8.23, 4.059, 9.112], [1.958, 8.508, 8.623], [7.848, 3.48, 6.448], [7.09, 2.282, 0.291], [3.674, 7.53, 1.172], [5.635, 3.713, 5.758], [3.264, 3.337, 6.626], [3.159, 10.364, 2.376], [4.122, 1.667, 10.118], [7.272, 6.942, 2.415], [7.875, 8.231, 0.031], [3.936, 5.849, 6.066], [0.253, 4.652, 10.011], [6.201, 4.667, 7.856], [8.823, 4.457, 3.663], [6.095, 4.641, 2.852], [4.951, 6.759, 3.743], [7.348, 5.796, 0.043], [9.732, 1.343, 6.929], [9.518, 5.255, 6.263], [7.98, 9.508, 8.204], [6.089, 10.374, 9.58]], "Si": [[6.742, 0.087, 8.128], [7.071, 7.299, 6.353], [0.559, 4.851, 6.591], [4.607, 3.984, 2.688], [4.13, 4.291, 5.659], [2.835, 6.118, 1.429], [1.98, 4.54, 3.765], [2.76, 8.252, 10.421], [6.4, 1.847, 1.696], [0.011, 0.497, 4.14], [0.059, 3.167, 0.13], [1.587, 5.197, 9.25], [4.783, 0.196, 10.409], [0.753, 7.651, 7.813], [0.282, 1.906, 8.066], [1.988, 9.311, 5.645], [0.947, 2.178, 2.113], [1.591, 9.652, 2.248], [2.644, 2.282, 9.787], [4.47, 0.647, 2.966], [8.331, 8.119, 8.932], [9.744, 8.333, 5.168], [8.073, 2.48, 9.43], [4.541, 9.521, 5.964], [8.205, 1.895, 6.634], [7.3, 5.377, 8.903], [8.845, 5.6, 4.814], [8.076, 6.934, 1.016], [0.359, 7.068, 2.907], [0.303, 7.647, 0.164], [8.983, 2.988, 3.011], [4.336, 7.187, 5.203], [2.63, 10.096, 8.43], [6.411, 6.112, 3.518]]}}, "notes_on_the_results": {"known_limit": "Over the 6 cells of amorphous Si₈₈B₁₂ oxynitride with 51% N, 4 of the 28 B atoms have only two neighbours. The learned potential's fast quench often leaves such atoms, so boron's coordination here, and the properties that depend on it, needn't be a real glass's. "}, "run_times": ["melt and quench on the learned potential PET-MAD-S 1.6 (with VASP's single points, to correct its pressure), 6 runs (97 to 102 atoms): 3,672 to 15,979 s each on 4 vCPUs (AMD EPYC, Intel Xeon).", "r²SCAN+rVV10 relaxation in VASP, 6 runs (97 to 102 atoms): 264 to 6,288 s each on 16 vCPUs (AMD EPYC, Intel Xeon).", "r²SCAN response to a field in VASP, 3 runs (97 to 102 atoms): 1,034 to 1,412 s each on 16 vCPUs (AMD EPYC).", "r²SCAN+rVV10 force constants in VASP, 3 runs (97 to 102 atoms): 454 to 587 s each on 16 vCPUs (AMD EPYC).", "r²SCAN+rVV10 elastic constants in VASP, 6 runs (97 to 102 atoms): 550 to 10,022 s each on 16 vCPUs (AMD EPYC, Intel Xeon).", "HSE06 levels in VASP, 4 runs (97 to 102 atoms): 95 to 1,918 s each on 16 vCPUs (AMD EPYC, Intel Xeon).", "r²SCAN optical spectrum in VASP, 4 runs (97 to 102 atoms): 485 to 1,687 s each on 16 vCPUs (AMD EPYC).", "r²SCAN response to a field in VASP, with no result: 289 s on 16 vCPUs (Intel Xeon)."]}